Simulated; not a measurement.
{"material": "amorphous SiO₂/largely crystalline HfO₂ with an oxide layer of 75% V and 25% Be", "family": "dipole layers between amorphous silica and largely crystalline hafnia", "design": {"dopant": "Be", "codopant": "V", "share": 75}, "added_cations_1e14_per_cm2": {"Be": 1.81, "V": 5.44}, "method": "Learned potentials made this structure. NEP89 quenched the two films, and PET-MAD relaxed them, and then, with every mass set to 25 u, melted the middle of the stack at 5000 K, held it at 3200 K for 4.5 ps, cooled it to 1400 K in 9 ps and then to 100 K, and relaxed it. r²SCAN at 500 eV (PAW, Γ point, dipole correction) then relaxed it for up to 12 steps, towards 0.12 eV/Å. Atoms tagged 0 stayed where the potentials put them, and those tagged 2 moved as one body. The undoped stacks' and crystalline oxides' values were calculated beforehand in the DFT code, with the same PAW files. A threshold shift is the vacuum step of a blank, which is the same stack with a layer of HfO₂, less this stack's.", "check_against_measurements": "This method missed its check: for six elements, differences between mean shifts were 0.32 V off, where 0.25 was allowed and predicting no change gives 0.44. That supports a large change's direction, and not its size. The other quantities are unchecked. No measured shift was compared for Be. No measured shift was compared for V.", "limits": "There is no silicon channel, gate metal or fixed charge, and the layer was put at the interface by hand. The potentials have no explicit long-range electrostatics. PET-MAD's energies favour large dipoles more than r²SCAN's do, so it probably exaggerates differences between layers. The slab's free faces can set its gap. The melt's height is fixed by an assumed volume for each oxide, which the added thickness mostly repeats.", "note": "This is one small glass. Its step scatters from glass to glass by 0.6 to 1.2 V, depending on the layer, so only the mean of many is a prediction. A state's shares are as the DFT code divides it among the atoms, and another division would give other shares.", "zero_of_the_shifts": "The blank only adds HfO₂ to HfO₂, which should shift nothing, yet its vacuum step lies 0.26 ± 0.05 V from that of the stack with no layer, for an unknown cause. So the zero of these shifts is unsure by about that much, and those from the blank were mostly more negative than the measured ones.", "threshold_shift_of_all_cells_V": {"mean": 0.0, "standard_error": 0.072, "cells": 127, "mean_from_the_stack_with_no_layer": 0.265}, "r2SCAN": {"vacuum_step_hafnia_less_silica_eV": -2.136, "slab_gap_eV": 1.583, "highest_filled_state_shares": {"O": 0.95, "Si": 0.01, "Hf": 0.02, "Be": 0.0, "V": 0.01}, "lowest_empty_state_shares": {"O": 0.22, "Si": 0.0, "Hf": 0.03, "Be": 0.0, "V": 0.75}, "threshold_shift_V": 0.785, "largest_force_left_eV_per_angstrom": 0.101, "dopants": {"Be": {"effective_coordination_number": 3.05, "oxygen_bond_angstrom": 1.604, "share_of_its_oxygens_on_Si": 0.14, "share_of_its_oxygens_on_Hf": 0.71}, "V": {"effective_coordination_number": 4.06, "oxygen_bond_angstrom": 1.743, "share_of_its_oxygens_on_Si": 0.08, "share_of_its_oxygens_on_Hf": 0.76}}, "Si_O_Si_bridges": 46, "oxygens_on_one_Si": 4, "O_O_bonds": 0}, "structure_from_the_learned_potentials": {"cell_angstrom": [10.5, 10.5, 29.0], "elements": "O O O O Si O O Si O Si O Si O O O O O Si Si O O Si Si Si O Si O O O Si O O O Si Si O O O Si O Si O O Si O Si O O Si O O O O O Si O O O O O O Si O Si Si O O O Si O O Si O O Hf O O O O O Hf O Hf Hf O O O Hf Hf O Hf Hf O O Hf Hf O O O O O O O O O Hf O O Hf Hf O O O O O O O Hf O O O Hf Hf Hf O Hf Hf O O O Hf O O O Hf O O O Hf O Hf O Hf O O Be O V O O O O V O O O V O O Be V V O O O O O O V", "tags": "1110101011001110101010100111111101010000011100000000000110011100111100011122121222121121222221111111221212212122121121211121112222122112211121221111111111111111111111111", "positions_angstrom": [[9.968, 5.647, 11.421], [7.558, 8.287, 9.488], [6.36, 3.811, 13.293], [5.884, 2.443, 5.403], [9.94, 1.79, 10.713], [0.564, 1.267, 5.318], [5.175, 2.668, 11.284], [8.22, 1.629, 8.203], [8.672, 5.981, 9.283], [3.605, 5.634, 10.48], [4.979, 0.571, 7.168], [3.121, 4.092, 7.586], [6.05, 9.005, 11.695], [0.162, 9.393, 9.523], [2.195, 5.87, 11.318], [8.508, 2.124, 5.163], [8.683, 9.237, 11.536], [9.2, 8.319, 5.78], [1.265, 8.386, 8.875], [8.0, 7.351, 5.174], [5.636, 0.86, 9.738], [5.835, 0.018, 8.421], [7.398, 8.36, 11.119], [1.862, 1.843, 8.68], [3.276, 1.653, 5.534], [4.127, 8.032, 8.87], [8.597, 1.778, 9.773], [3.309, 4.83, 9.066], [0.552, 8.096, 11.73], [0.76, 6.593, 11.036], [8.848, 4.51, 14.59], [0.854, 6.915, 9.437], [7.012, 6.582, 7.451], [8.398, 5.649, 10.856], [3.934, 6.487, 6.073], [2.774, 8.836, 9.285], [9.583, 1.3, 7.4], [5.411, 6.386, 5.378], [4.66, 1.943, 6.353], [0.157, 7.94, 5.131], [6.974, 6.236, 5.85], [10.436, 0.457, 11.533], [3.141, 1.704, 9.707], [5.923, 4.01, 11.773], [1.915, 0.639, 7.589], [9.534, 1.0, 5.796], [1.792, 3.168, 7.718], [2.84, 7.321, 5.214], [8.152, 7.243, 8.411], [7.395, 0.229, 8.015], [2.162, 9.77, 5.328], [4.149, 7.168, 7.514], [7.429, 4.682, 5.532], [3.195, 5.057, 6.298], [1.643, 8.293, 5.711], [4.134, 0.296, 11.809], [7.35, 4.405, 10.995], [9.048, 9.944, 5.529], [7.467, 2.858, 7.445], [7.616, 6.843, 11.625], [8.264, 2.038, 14.116], [5.02, 9.764, 12.732], [4.41, 3.12, 7.442], [1.981, 0.748, 5.943], [4.437, 1.401, 10.659], [0.627, 2.09, 9.676], [5.338, 9.034, 8.654], [9.617, 2.931, 11.839], [7.337, 3.072, 5.837], [9.196, 7.953, 7.383], [1.437, 8.235, 7.308], [10.232, 9.395, 11.119], [4.819, 2.713, 15.612], [0.459, 3.444, 20.002], [2.196, 0.532, 23.441], [0.444, 6.93, 23.865], [5.23, 3.141, 18.223], [2.2, 9.779, 21.857], [9.232, 1.359, 18.266], [5.697, 9.786, 21.853], [9.195, 0.533, 23.439], [5.697, 7.259, 22.054], [9.186, 10.082, 19.717], [5.696, 0.536, 23.438], [7.015, 6.211, 19.658], [2.408, 4.154, 15.545], [5.696, 2.009, 22.048], [7.224, 2.085, 18.273], [7.447, 8.373, 22.337], [7.447, 4.49, 23.81], [5.696, 5.785, 23.442], [0.448, 3.118, 22.339], [3.948, 4.49, 23.814], [0.673, 5.947, 20.194], [4.106, 4.146, 16.694], [6.666, 3.19, 15.147], [10.378, 6.67, 16.676], [3.905, 5.983, 20.116], [3.928, 8.68, 20.099], [2.212, 5.999, 18.118], [0.446, 4.488, 23.81], [9.197, 7.254, 22.044], [5.96, 0.145, 13.794], [7.45, 6.933, 23.864], [7.421, 8.68, 20.25], [7.447, 3.122, 22.336], [2.196, 7.251, 22.051], [2.09, 8.497, 18.258], [3.945, 8.371, 22.341], [0.634, 2.09, 18.437], [7.447, 9.74, 23.812], [0.445, 9.738, 23.808], [7.152, 3.312, 19.987], [2.196, 2.001, 22.05], [0.48, 0.622, 19.866], [3.983, 0.759, 20.36], [3.944, 6.931, 23.869], [5.592, 4.643, 19.696], [9.198, 2.004, 22.05], [4.336, 10.106, 15.908], [3.948, 3.322, 20.267], [2.289, 4.76, 19.756], [3.946, 3.122, 22.339], [3.816, 7.262, 18.437], [7.389, 0.574, 19.75], [2.128, 9.848, 19.771], [2.196, 5.782, 23.443], [5.696, 4.537, 21.855], [3.946, 1.681, 23.865], [3.948, 9.74, 23.814], [9.06, 5.24, 16.789], [7.445, 1.683, 23.863], [9.194, 9.782, 21.854], [6.878, 1.285, 16.314], [5.702, 9.897, 19.797], [9.197, 4.531, 21.853], [0.446, 1.68, 23.868], [0.416, 8.66, 20.186], [0.424, 7.142, 18.531], [6.462, 7.081, 14.271], [9.196, 5.784, 23.436], [4.93, 5.607, 17.941], [0.447, 8.368, 22.336], [2.199, 4.53, 21.858], [9.035, 8.39, 18.468], [9.959, 4.898, 20.123], [5.831, 8.296, 18.406], [9.3, 3.176, 13.579], [4.706, 5.052, 11.503], [2.499, 0.914, 18.444], [4.344, 7.02, 10.086], [5.706, 5.076, 15.63], [3.944, 1.82, 18.99], [9.328, 5.456, 18.75], [1.384, 1.65, 16.388], [5.304, 0.803, 18.346], [1.087, 3.108, 15.702], [0.015, 3.678, 16.97], [2.658, 3.317, 18.214], [4.044, 8.752, 15.13], [6.005, 6.851, 15.746], [7.4, 7.495, 18.682], [4.105, 8.797, 13.62], [7.463, 6.673, 16.999], [4.345, 7.503, 16.119], [0.403, 2.762, 14.134], [6.671, 9.003, 15.925], [7.652, 3.658, 16.97], [5.958, 10.435, 15.553]]}, "structure_after_r2SCAN": {"cell_angstrom": [10.5, 10.5, 29.0], "elements": "O O O O Si O O Si O Si O Si O O O O O Si Si O O Si Si Si O Si O O O Si O O O Si Si O O O Si O Si O O Si O Si O O Si O O O O O Si O O O O O O Si O Si Si O O O Si O O Si O O Hf O O O O O Hf O Hf Hf O O O Hf Hf O Hf Hf O O Hf Hf O O O O O O O O O Hf O O Hf Hf O O O O O O O Hf O O O Hf Hf Hf O Hf Hf O O O Hf O O O Hf O O O Hf O Hf O Hf O O Be O V O O O O V O O O V O O Be V V O O O O O O V", "tags": "1110101011001110101010100111111101010000011100000000000110011100111100011122121222121121222221111111221212212122121121211121112222122112211121221111111111111111111111111", "positions_angstrom": [[10.011, 5.636, 11.398], [7.582, 8.288, 9.488], [6.577, 3.725, 13.173], [5.884, 2.443, 5.403], [9.944, 1.741, 10.674], [0.564, 1.267, 5.318], [5.17, 2.658, 11.294], [8.22, 1.629, 8.203], [8.731, 5.991, 9.25], [3.657, 5.611, 10.48], [4.979, 0.571, 7.168], [3.121, 4.092, 7.586], [6.1, 8.982, 11.65], [0.177, 9.366, 9.53], [2.25, 5.836, 11.336], [8.508, 2.124, 5.163], [8.741, 9.151, 11.568], [9.2, 8.319, 5.78], [1.292, 8.373, 8.874], [8.0, 7.351, 5.174], [5.636, 0.879, 9.725], [5.835, 0.018, 8.421], [7.446, 8.313, 11.111], [1.862, 1.843, 8.68], [3.276, 1.653, 5.534], [4.142, 8.024, 8.871], [8.584, 1.747, 9.781], [3.33, 4.813, 9.075], [0.625, 8.075, 11.729], [0.822, 6.571, 11.033], [9.064, 4.494, 14.461], [0.919, 6.893, 9.439], [7.012, 6.582, 7.451], [8.45, 5.614, 10.804], [3.934, 6.487, 6.073], [2.793, 8.831, 9.294], [9.583, 1.3, 7.4], [5.411, 6.386, 5.378], [4.66, 1.943, 6.353], [0.157, 7.94, 5.131], [6.974, 6.236, 5.85], [10.432, 0.437, 11.534], [3.127, 1.704, 9.726], [6.006, 3.975, 11.698], [1.915, 0.639, 7.589], [9.534, 1.0, 5.796], [1.792, 3.168, 7.718], [2.84, 7.321, 5.214], [8.152, 7.243, 8.411], [7.395, 0.229, 8.015], [2.162, 9.77, 5.328], [4.149, 7.168, 7.514], [7.429, 4.682, 5.532], [3.195, 5.057, 6.298], [1.643, 8.293, 5.711], [4.168, 0.278, 11.799], [7.394, 4.367, 10.864], [9.048, 9.944, 5.529], [7.467, 2.858, 7.445], [7.636, 6.782, 11.581], [8.6, 1.98, 14.05], [5.092, 9.751, 12.678], [4.41, 3.12, 7.442], [1.981, 0.748, 5.943], [4.438, 1.397, 10.65], [0.619, 2.065, 9.653], [5.348, 9.035, 8.674], [9.703, 2.961, 11.743], [7.337, 3.072, 5.837], [9.196, 7.953, 7.383], [1.437, 8.235, 7.308], [10.273, 9.359, 11.128], [5.109, 2.624, 15.458], [0.796, 3.344, 19.79], [2.552, 0.417, 23.256], [0.8, 6.816, 23.68], [5.576, 3.039, 18.061], [2.556, 9.664, 21.671], [9.584, 1.218, 18.066], [6.053, 9.671, 21.668], [9.551, 0.418, 23.254], [6.053, 7.144, 21.869], [9.542, 9.976, 19.534], [6.052, 0.421, 23.252], [7.376, 6.114, 19.486], [2.73, 4.129, 15.406], [6.052, 1.894, 21.862], [7.585, 1.979, 18.105], [7.804, 8.258, 22.152], [7.803, 4.375, 23.625], [6.052, 5.67, 23.257], [0.804, 3.003, 22.154], [4.304, 4.374, 23.628], [1.025, 5.844, 20.024], [4.424, 4.057, 16.536], [6.966, 3.099, 15.001], [10.722, 6.568, 16.486], [4.256, 5.873, 19.95], [4.286, 8.582, 19.912], [2.562, 5.896, 17.948], [0.803, 4.373, 23.625], [9.553, 7.139, 21.859], [6.082, 0.122, 13.71], [7.806, 6.818, 23.679], [7.778, 8.578, 20.065], [7.803, 3.008, 22.151], [2.553, 7.136, 21.866], [2.44, 8.402, 18.082], [4.301, 8.256, 22.156], [0.972, 1.977, 18.231], [7.803, 9.625, 23.627], [0.801, 9.623, 23.622], [7.518, 3.216, 19.812], [2.553, 1.886, 21.864], [0.832, 0.526, 19.682], [4.324, 0.662, 20.194], [4.3, 6.816, 23.684], [5.96, 4.542, 19.517], [9.554, 1.889, 21.864], [4.598, 10.01, 15.88], [4.301, 3.207, 20.086], [2.636, 4.664, 19.583], [4.302, 3.007, 22.153], [4.155, 7.164, 18.274], [7.746, 0.474, 19.586], [2.478, 9.754, 19.585], [2.552, 5.667, 23.257], [6.052, 4.422, 21.67], [4.302, 1.566, 23.68], [4.304, 9.625, 23.629], [9.377, 5.165, 16.607], [7.802, 1.568, 23.677], [9.55, 9.667, 21.669], [7.177, 1.204, 16.169], [6.06, 9.802, 19.623], [9.554, 4.416, 21.668], [0.802, 1.564, 23.683], [0.761, 8.56, 19.997], [0.771, 7.026, 18.334], [6.639, 7.032, 14.116], [9.552, 5.669, 23.251], [5.291, 5.517, 17.78], [0.804, 8.253, 22.151], [2.555, 4.415, 21.672], [9.371, 8.287, 18.28], [10.329, 4.789, 19.91], [6.193, 8.207, 18.222], [9.574, 3.161, 13.477], [4.794, 5.042, 11.487], [2.849, 0.813, 18.262], [4.368, 7.008, 10.084], [6.045, 4.981, 15.492], [4.286, 1.732, 18.82], [9.68, 5.371, 18.565], [1.724, 1.596, 16.19], [5.636, 0.697, 18.179], [1.422, 3.065, 15.516], [0.343, 3.597, 16.792], [3.012, 3.209, 18.049], [4.254, 8.679, 15.086], [6.275, 6.758, 15.608], [7.751, 7.392, 18.493], [4.222, 8.768, 13.589], [7.788, 6.603, 16.813], [4.624, 7.411, 16.017], [0.723, 2.813, 13.937], [6.952, 8.94, 15.748], [7.992, 3.559, 16.832], [6.198, 10.369, 15.457]]}, "run_times": ["melt and quench of 2 cells with the learned potential PET-MAD, 64 runs (169 atoms): 3,076 to 5,686 s each on 4 vCPUs (AMD EPYC, Intel Xeon).", "r²SCAN relaxation, 127 runs (169 atoms): 107 to 1,197 s each on 16 vCPUs (AMD EPYC, Intel Xeon).", "HSE06 single point, 4 runs (169 atoms): 589 to 665 s each on 16 vCPUs (AMD EPYC)."]}